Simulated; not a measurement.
{"formula": "C38H34N6", "space_group": "P-1", "property": "spin–orbit splittings at the band edges", "method": {"name": "r²SCAN with spin–orbit coupling", "program": "dft", "known_error": "In our tests on 11 semiconductors with no atom heavier than tellurium, r²SCAN's split-off energies were typically 5% under the measured ones (in Carrier and Wei, arXiv:cond-mat/0403409), while its gaps are usually too narrow, and its spin splittings have had only one test against measurement (Sakano et al., arXiv:1205.3005)."}, "notes": ["The bands, and so the gap, were made self-consistent with spin–orbit coupling, with no atom moved.", "The crystal has an inversion, which with time reversal keeps every level twofold, so no band's spins are split.", "Coordinates of k are in the reciprocal axes of the conventional cell."], "caution": "The crystal's structure or ground state is in some doubt; see the notes after the results.", "structure": {"cell": {"a": 9.136, "b": 9.414, "c": 10.246, "alpha": 79.92, "beta": 65.81, "gamma": 62.85}, "sites": [["C", "2i", 0.0033, 0.0665, 0.0149], ["C", "2i", 0.0193, 0.8615, 0.6235], ["C", "2i", 0.0462, 0.0855, 0.2368], ["C", "2i", 0.0674, 0.8769, 0.835], ["C", "2i", 0.0719, 0.1683, 0.9111], ["C", "2i", 0.0973, 0.294, 0.941], ["C", "2i", 0.1567, 0.3674, 0.8124], ["C", "2i", 0.1688, 0.2867, 0.7038], ["C", "2i", 0.2006, 0.7711, 0.5509], ["C", "2i", 0.2272, 0.3151, 0.5543], ["C", "2i", 0.2484, 0.7815, 0.765], ["C", "2i", 0.248, 0.4191, 0.27], ["C", "2i", 0.2724, 0.7239, 0.397], ["C", "2i", 0.3063, 0.2615, 0.317], ["C", "2i", 0.3052, 0.4555, 0.1259], ["C", "2i", 0.3134, 0.7311, 0.6244], ["C", "2i", 0.42, 0.136, 0.2141], ["C", "2i", 0.4228, 0.3318, 0.0255], ["C", "2i", 0.4782, 0.1742, 0.0691], ["H", "2i", 0.072, 0.109, 0.4296], ["H", "2i", 0.075, 0.326, 0.0457], ["H", "2i", 0.1186, 0.088, 0.71], ["H", "2i", 0.1874, 0.014, 0.1836], ["H", "2i", 0.1524, 0.5135, 0.349], ["H", "2i", 0.1888, 0.4678, 0.7968], ["H", "2i", 0.1677, 0.7335, 0.3657], ["H", "2i", 0.2476, 0.4243, 0.524], ["H", "2i", 0.2571, 0.5785, 0.092], ["H", "2i", 0.3297, 0.8031, 0.3281], ["H", "2i", 0.3382, 0.7489, 0.8202], ["H", "2i", 0.3772, 0.6021, 0.3744], ["H", "2i", 0.4179, 0.1027, 0.8101], ["H", "2i", 0.4548, 0.6595, 0.5705], ["H", "2i", 0.4305, 0.9222, 1.0089], ["H", "2i", 0.4563, 0.9638, 0.3615], ["H", "2i", 0.4702, 0.3582, 0.9125], ["N", "2i", 0.1172, 0.1674, 0.7656], ["N", "2i", 0.2569, 0.2194, 0.4607], ["N", "2i", 0.4696, 0.9799, 0.2579]], "relaxed_in": "r²SCAN+rVV10", "starting_structure": "a measured one from the Crystallography Open Database"}, "values": {"r²SCAN_gap_without_the_coupling_eV": 1.46, "r²SCAN_gap_with_the_coupling_eV": 1.46, "valence_top_at": "near k = (0.08, 0.08, 0.08)", "conduction_bottom_at": "zone-boundary point k = (0.5, 0.5, 0.5)", "valence_spin_splitting_meV": 0, "valence_spin_splitting_coefficient_α_eV_Å": 0, "conduction_spin_splitting_meV": 0, "conduction_spin_splitting_coefficient_α_eV_Å": 0}, "ground_state": {"method": "r²SCAN+rVV10", "program": "dft", "energy_above_hull_meV_per_atom": 170, "magnetic_order": "none"}, "notes_on_the_results": {"notes": ["Without the coupling, neither edge is a threefold level that lies clear of the other bands, so no split-off energy is given.", "The remaining notes are on the crystal's structure and ground state.", "In our tests on crystals of molecules, so narrow a gap in r²SCAN+rVV10 was typically 25 to 40% narrower than HSE06's, which may itself be too narrow."]}, "run_times": {"this_property": ["r²SCAN single point, 2 runs (78 atoms): 19 s (3×3×3 k-mesh) and 28 s (4×4×4 k-mesh) on 16 vCPUs (Intel Xeon).", "r²SCAN single point with band energies, 4 runs (78 atoms, 3×3×3 k-mesh): from 24 s (bands at 15 k-points) to 64 s (bands at 96 k-points) on 16 vCPUs (Intel Xeon), summing to 2.9 min.", "r²SCAN+SOC single point with band energies (78 atoms, 3×3×3 k-mesh, with a search for the band edges over many further k-points): 57 s on 16 vCPUs (Intel Xeon).", "Together these used 73 vCPU-minutes."]}}